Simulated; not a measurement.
{"subject": "A step of wet etching: the Si–O bond of Si(C₂H₅)(OH)₂–OSiH₃, attacked in water by HF₂⁻, with 3 further water molecules", "context": "The cluster is a free molecule that stands for one site of a low-k film or a silane's monolayer, with no lattice to hold it. The etchant is met in buffered and dilute HF. Clusters and etchants are crossed systematically, so this needn't be a workable etch, and one step's rate isn't a film's etch rate.", "cluster_smiles": "CC[Si:1](O)(O)[O:2][SiH3]", "etchant_smiles": "[F-:3].F", "numbered_atoms": "1 is the centre, 2 leaves it, and 3 or an atom like it attacks. Protons on N, O, S and halogens are free to move, so the names are of the starting forms.", "total_charge": -1, "method": {"search": "A learned potential (OrbMol-v2), with a correction for the solvent that we fitted to DFT, searched at random for the complexes, intermediates and saddles, with protons passing directly or by way of the other molecules. It kept only paths on which the named etchant breaks the named bond, though a water may bind the centre too, and which leave the cluster's other bonds whole. So an attack by another of the molecules, on another bond or on a capping group may be faster. Most of that search ran on a quicker network that we taught to copy the potential, which then refined the lowest. All structures are closed shells, so no path by way of radicals, or of the solid's own electrons and holes, was searched.", "structures_and_vibrations": "B3LYP-D4 in PySCF, in a C-PCM continuum of water with SMD's radii (but at least 2 Å for metals), then converged the lowest candidates, followed each saddle downhill to both its ends by relaxations in short steps, and gave the vibrations, by differences of its forces. Its basis is def2-SVP on H to F, and def2-TZVP on heavier atoms without the main groups' f functions, with diffuse functions on N, chalcogens and halogens. Every structure, vibration and energy here is from DFT or beyond. ", "energies": "Final energies are single points by PySCF, in the def2-TZVPD basis with density fitting, in SMD's continuum of water at 25 °C, with SMD18's radii for Br and I and at least 2 Å for each metal. Elements past Kr have def2's scalar-relativistic core potentials, and there is no other relativity, no spin–orbit coupling and no counterpoise correction. The second continuum is C-PCM, with 1.2 times the van der Waals radii (1.32 Å for H, and at least 2.4 Å for metals) and no surface tensions. The values in a vacuum are on the same structures. There most ions with two or more negative charges don't bind their last electrons, which only the basis holds in. CCSD(T) is a composite estimate of its basis limit in a vacuum, with ωB97M-V's solvation energy added: Hartree–Fock in quadruple zeta, MP2's correlation extrapolated from triple and quadruple zeta (both by PySCF), and Psi4's DLPNO-CCSD(T) less its local MP2 in triple zeta, with its normal cut-offs, but for a tight one on pairs and looser ones on triples. The bases are jun-cc-pV(n+d)Z for H, B to F and Al to Cl, cc-pwCVnZ for the d block, and aug-cc-pwCVnZ less its highest diffuse shell for the heavier p block, with core potentials from Cu on. The d block's outer cores and the heavier p block's d shells are correlated, and other cores are frozen. On 14 small reactions of ours, the local approximation was 0.014 eV (0.6% of their mean size) from canonical CCSD(T) on average, and at most 0.04 eV (3%), and bound every complex a little too weakly.", "charges_and_bond_orders": "Charges, Wiberg's bond orders (both in intrinsic atomic orbitals) and frontier levels are ωB97M-V's in SMD. Atoms are numbered by their lines in that point's own structure, and angles are in degrees.", "free_energies": "A free energy adds to each method's energy the zero-point and thermal terms of a rigid rotor and harmonic oscillator, with Grimme's free-rotor entropy for soft modes, at 1 mol/L. Each state is the lowest arrangement that was found for it, with no symmetry number or entropy of conformers, so values are for one bond. Changes of conformer and of hydrogen bonds, the moves of protons away from an intermediate's centre or within the reactants' and products' complexes, and a metal's uptake of water are all taken to be fast.", "barriers_and_rates": "The barrier is the largest rise in free energy along the path, from the separate reactants, their complex, or any intermediate that is reached before that rise's top. B3LYP-D4, with estimated thermal terms, judges which minima off the path are so reached. But where such a minimum seemed deep enough to raise the barrier, and its way in lay within about 30 kJ/mol of that top, ωB97M-V at 25 °C settles it for all methods. Every method's barrier is along the path that is lowest by ωB97M-V, which needn't be its own lowest. Rates are Eyring's, with no tunnelling or recrossing. The continuum is that of pure water at 25 °C at every temperature, which is a rough stand-in for a hot or concentrated bath, and its own entropy is counted in the energy. Bringing molecules together costs a gas's entropy here, so a barrier from the separate reactants probably grows too fast with temperature, by roughly 15 kJ/mol in 100 K, and these rates give no reliable activation energy."}, "known_errors": "These calculations missed their check against measurements, in every method. On 31 measured rates of molecules in water, ωB97M-V's barriers are 13 kJ/mol (17%) off on average, which is over a hundredfold in rate. It orders 49 of 53 clearly different pairs of molecules' rates rightly, but its differences are about as far off as the measured ones are large. Against 19 etch rates of Si, Ge and their compounds, each taken as one site's barrier, it's 27 kJ/mol (30%) off, and orders only 16 of 21 clear pairs rightly, so it doesn't predict selectivities. Its 22 activation energies are 30 kJ/mol (51%) too low on average. No molecule tested an oxidation, fluoride's attack on Si, or any bond of Si or Ge but Si–O, and nothing tested HfO₂, ZrO₂, a low-k film or any III–V compound but AlN. For Si–O bonds, ωB97M-V's barriers are 13 kJ/mol (19%) too high on average for four methylsiloxanes with H₃O⁺ and OH⁻, but 30 (30%) too low against six etch rates of silica. In our own tests, three new searches in place of the one, with an earlier and less thorough way of following them up, moved 102 barriers by 4 kJ/mol (6%) on average, 13 of them by over 10, and by at most 26. Converging and vibrating the structures again in a triple-zeta basis on every atom moved 21 smaller cases' barriers by 1.2 kJ/mol (1.4%) on average, and by at most 4. The forces leave out the grid's response. Adding it, on a finer grid, moved 34 structures' free energies by 0.3 kJ/mol on average (0.4% of a typical barrier), and by at most 3.", "separate_reactants": {"about": "The zero of every level is the cluster alone at 1 mol/L, and the etchant together with its waters at 1 mol/L, each in the continuum. The etchant's waters are arranged as in a further search, for forms with fewer hydrogen bonds, whose softer vibrations lower the free energy. ", "cluster": {"centre": "Si3", "centre's_charge": 1.85, "centre's_neighbours": [{"atoms": "Si3–O6", "group": "O(Si), which leaves", "length_ang": 1.635, "bond_order": 0.72, "charge": -1.02, "hydrogen_bonds_accepted": 0}, {"atoms": "Si3–C2", "group": "CH₂(C)", "length_ang": 1.848, "bond_order": 0.78, "charge": -0.75, "angle_from_the_leaving_atom": 112}, {"atoms": "Si3–O4", "group": "OH", "length_ang": 1.654, "bond_order": 0.74, "charge": -0.92, "hydrogen_bonds_accepted": 0, "angle_from_the_leaving_atom": 104}, {"atoms": "Si3–O5", "group": "OH", "length_ang": 1.647, "bond_order": 0.76, "charge": -0.91, "hydrogen_bonds_accepted": 0, "angle_from_the_leaving_atom": 110}], "highest_filled_eV": -10.546, "lowest_empty_eV": 0.772}, "etchant_with_its_waters": {"molecules": "HF₂⁻ + 3 H₂O", "highest_filled_eV": -11.33, "imaginary_modes_counted_as_real_per_cm": ["52i"]}}, "mechanism": "associative: the centre takes a new group, and the bond breaks afterwards", "lowest_path_found": [{"point": "the reactants' complex", "molecules": "Si₂C₂H₁₀O₃ + HF₂⁻ + 3 H₂O", "free_energy_at_25_C_kJ_per_mol": {"ωB97M-V": 25.2, "PBE0-D3(BJ)": 17.0, "r²SCAN-D4": 13.6, "LC-ωPBE-D3(BJ)": 26.7, "ωB97M-V in C-PCM": 15.8}, "energy_without_thermal_terms_by_ωB97M-V_kJ_per_mol": -49.6, "centre": "Si3", "centre's_charge": 1.82, "centre's_neighbours": [{"atoms": "Si3–O6", "group": "O(Si), which leaves", "length_ang": 1.644, "bond_order": 0.7, "charge": -1.02, "hydrogen_bonds_accepted": 0}, {"atoms": "Si3–C2", "group": "CH₂(C)", "length_ang": 1.851, "bond_order": 0.78, "charge": -0.74, "angle_from_the_leaving_atom": 109}, {"atoms": "Si3–O4", "group": "OH", "length_ang": 1.637, "bond_order": 0.79, "charge": -0.94, "hydrogen_bonds_accepted": 0, "angle_from_the_leaving_atom": 111}, {"atoms": "Si3–O5", "group": "OH", "length_ang": 1.65, "bond_order": 0.74, "charge": -0.91, "hydrogen_bonds_accepted": 1, "angle_from_the_leaving_atom": 104}]}, {"point": "saddle 1", "what": "Between the two ends of its descents, Si3–F8 forms.", "unstable_mode_per_cm": "139i", "that_mode_mostly_changes": ["Si3–F8"], "free_energy_at_25_C_kJ_per_mol": {"ωB97M-V": 70.8, "PBE0-D3(BJ)": 72.5, "r²SCAN-D4": 59.8, "LC-ωPBE-D3(BJ)": 80.0, "ωB97M-V in C-PCM": 67.7}, "energy_without_thermal_terms_by_ωB97M-V_kJ_per_mol": -18.5, "centre": "Si3", "centre's_charge": 1.79, "centre's_neighbours": [{"atoms": "Si3–O6", "group": "O(Si), which leaves", "length_ang": 1.684, "bond_order": 0.64, "charge": -1.03, "hydrogen_bonds_accepted": 0}, {"atoms": "Si3–C2", "group": "CH₂(C)", "length_ang": 1.868, "bond_order": 0.78, "charge": -0.72, "angle_from_the_leaving_atom": 105}, {"atoms": "Si3–O4", "group": "OH", "length_ang": 1.676, "bond_order": 0.71, "charge": -0.88, "hydrogen_bonds_accepted": 1, "angle_from_the_leaving_atom": 95}, {"atoms": "Si3–O5", "group": "OH", "length_ang": 1.678, "bond_order": 0.7, "charge": -0.88, "hydrogen_bonds_accepted": 1, "angle_from_the_leaving_atom": 96}, {"atoms": "Si3–F8", "group": "F", "length_ang": 2.204, "bond_order": 0.22, "charge": -0.7, "hydrogen_bonds_accepted": 1, "angle_from_the_leaving_atom": 171}]}, {"point": "intermediate 1", "what": "an adduct", "molecules": "Si₂C₂H₁₀O₃F⁻ + HF + 3 H₂O", "free_energy_at_25_C_kJ_per_mol": {"ωB97M-V": 58.9, "PBE0-D3(BJ)": 60.8, "r²SCAN-D4": 49.7, "LC-ωPBE-D3(BJ)": 66.8, "ωB97M-V in C-PCM": 55.8}, "energy_without_thermal_terms_by_ωB97M-V_kJ_per_mol": -28.3, "centre": "Si3", "centre's_charge": 1.79, "centre's_neighbours": [{"atoms": "Si3–O6", "group": "O(Si), which leaves", "length_ang": 1.733, "bond_order": 0.57, "charge": -1.04, "hydrogen_bonds_accepted": 0}, {"atoms": "Si3–C2", "group": "CH₂(C)", "length_ang": 1.883, "bond_order": 0.76, "charge": -0.72, "angle_from_the_leaving_atom": 100}, {"atoms": "Si3–O4", "group": "OH", "length_ang": 1.709, "bond_order": 0.66, "charge": -0.87, "hydrogen_bonds_accepted": 1, "angle_from_the_leaving_atom": 91}, {"atoms": "Si3–O5", "group": "OH", "length_ang": 1.701, "bond_order": 0.67, "charge": -0.87, "hydrogen_bonds_accepted": 1, "angle_from_the_leaving_atom": 89}, {"atoms": "Si3–F8", "group": "F", "length_ang": 1.843, "bond_order": 0.4, "charge": -0.65, "hydrogen_bonds_accepted": 1, "angle_from_the_leaving_atom": 173}]}, {"point": "saddle 2", "what": "Between the two ends of its descents, Si3–O6 breaks and H23 moves from F9 to O6.", "unstable_mode_per_cm": "118i", "that_mode_mostly_changes": ["Si3–O6"], "free_energy_at_25_C_kJ_per_mol": {"ωB97M-V": 70.4, "PBE0-D3(BJ)": 74.7, "r²SCAN-D4": 62.7, "LC-ωPBE-D3(BJ)": 80.5, "ωB97M-V in C-PCM": 64.7}, "energy_without_thermal_terms_by_ωB97M-V_kJ_per_mol": -17.5, "centre": "Si3", "centre's_charge": 1.83, "centre's_neighbours": [{"atoms": "Si3–O6", "group": "OH(Si), which leaves", "length_ang": 2.24, "bond_order": 0.22, "charge": -0.91, "hydrogen_bonds_accepted": 0}, {"atoms": "Si3–C2", "group": "CH₂(C)", "length_ang": 1.864, "bond_order": 0.77, "charge": -0.73, "angle_from_the_leaving_atom": 87}, {"atoms": "Si3–O4", "group": "OH", "length_ang": 1.663, "bond_order": 0.73, "charge": -0.89, "hydrogen_bonds_accepted": 0, "angle_from_the_leaving_atom": 79}, {"atoms": "Si3–O5", "group": "OH", "length_ang": 1.653, "bond_order": 0.74, "charge": -0.89, "hydrogen_bonds_accepted": 1, "angle_from_the_leaving_atom": 85}, {"atoms": "Si3–F8", "group": "F", "length_ang": 1.681, "bond_order": 0.54, "charge": -0.64, "hydrogen_bonds_accepted": 0, "angle_from_the_leaving_atom": 174}], "other_changing_bonds": [{"atoms": "O6–H23", "length_ang": 1.061, "bond_order": 0.59}, {"atoms": "F9–H23", "length_ang": 1.352, "bond_order": 0.24}]}, {"point": "the products' complex", "molecules": "SiC₂H₇O₂F + SiH₄O + F⁻ + 3 H₂O", "free_energy_at_25_C_kJ_per_mol": {"ωB97M-V": 27.5, "PBE0-D3(BJ)": 22.3, "r²SCAN-D4": 12.6, "LC-ωPBE-D3(BJ)": 35.0, "ωB97M-V in C-PCM": 23.4}, "energy_without_thermal_terms_by_ωB97M-V_kJ_per_mol": -59.9, "centre": "Si3", "centre's_charge": 1.88, "centre's_neighbours": [{"atoms": "Si3–O6", "group": "OH(Si), which leaves", "length_ang": 3.63, "bond_order": 0, "charge": -0.92, "hydrogen_bonds_accepted": 1}, {"atoms": "Si3–C2", "group": "CH₂(C)", "length_ang": 1.845, "bond_order": 0.79, "charge": -0.74}, {"atoms": "Si3–O4", "group": "OH", "length_ang": 1.638, "bond_order": 0.77, "charge": -0.91, "hydrogen_bonds_accepted": 1}, {"atoms": "Si3–O5", "group": "OH", "length_ang": 1.627, "bond_order": 0.8, "charge": -0.94, "hydrogen_bonds_accepted": 0}, {"atoms": "Si3–F8", "group": "F", "length_ang": 1.629, "bond_order": 0.61, "charge": -0.6, "hydrogen_bonds_accepted": 0}]}], "barrier": {"at_25_C_kJ_per_mol": {"ωB97M-V": 70.8, "PBE0-D3(BJ)": 74.7, "r²SCAN-D4": 62.7, "LC-ωPBE-D3(BJ)": 80.5, "ωB97M-V in C-PCM": 67.7}, "range_over_the_methods_kJ_per_mol": 17.8, "that_range_as_percent_of_ωB97M-V's_barrier": 25, "by_ωB97M-V_it_runs": "from the separate reactants to saddle 1", "its_parts_by_ωB97M-V_kJ_per_mol": {"energy_in_a_vacuum": -99.4, "the_continuum": 80.9, "zero_point_energy": 19.7, "thermal_enthalpy": -10.4, "minus_T_times_entropy": 80.1}, "the_same_rise_by_the_structures'_B3LYP-D4_kJ_per_mol": 79.5}, "rates": [{"celsius": 25, "barrier_by_ωB97M-V_kJ_per_mol": 70.8, "log10_of_the_rate_per_second_with_1_mol_per_L_of_etchant": {"ωB97M-V": 0.4, "PBE0-D3(BJ)": -0.3, "r²SCAN-D4": 1.8, "LC-ωPBE-D3(BJ)": -1.3, "ωB97M-V in C-PCM": 0.9}, "log10_of_the_dilute_rate_constant_from_the_separate_reactants_by_ωB97M-V_L_per_mol_s": 0.4}, {"celsius": 80, "barrier_by_ωB97M-V_kJ_per_mol": 84.7, "log10_of_the_rate_per_second_with_1_mol_per_L_of_etchant": {"ωB97M-V": 0.3, "PBE0-D3(BJ)": -0.2, "r²SCAN-D4": 1.6, "LC-ωPBE-D3(BJ)": -1.0, "ωB97M-V in C-PCM": 0.8}}], "net_reaction": {"about": "That bond's reaction with the neutral reagent, between separate molecules in the continuum with no explicit water, each at 1 mol/L but for water, which is pure. Against eight measured equilibria, ωB97M-V's net reactions are 28 kJ/mol (109%) too favourable for the four in which HF replaces a borate's OH, and 6 (47%) off on average for the rest. Against the NBS tables (Wagman et al., J. Phys. Chem. Ref. Data 11, Suppl. 2, 1982), ωB97M-V in SMD hydrates a lone HF 14 kJ/mol (43%) too weakly, and a water 4 kJ/mol (16%) too strongly, which by itself makes the side with HF too high.", "smiles": "CC[Si](O)(O)O[SiH3] + F >> CC[Si](O)(O)F + O[SiH3]", "free_energy_at_25_C_kJ_per_mol": {"ωB97M-V": -31.9, "PBE0-D3(BJ)": -30.0, "r²SCAN-D4": -34.6, "LC-ωPBE-D3(BJ)": -28.8, "CCSD(T)": -29.9, "ωB97M-V in C-PCM": -28.5}, "energy_without_thermal_terms_by_ωB97M-V_kJ_per_mol": -26.8}, "other_saddles_or_held_points": {"about": "These are the structures' own B3LYP-D4 energies, with no thermal terms, above the reactants' complex. None is on the paths above.", "list": [{"between": ["the products' complex", "an adduct"], "is_a_saddle": true, "energy_kJ_per_mol": 48.1, "changing_bonds_ang": ["Si–O 2.21"]}, {"between": ["the reactants' complex", "an adduct"], "is_a_saddle": true, "energy_kJ_per_mol": 67.3, "changing_bonds_ang": ["Si–F 2.37", "O–H 1.43", "F–H 1.01"]}, {"between": ["intermediate 1", "an adduct"], "is_a_saddle": true, "energy_kJ_per_mol": 79.0, "changing_bonds_ang": ["O–H 1.44", "F–H 1.36", "O–H 1.06", "O–H 1.21", "O–H 1.22", "O–H 1.06"]}]}, "starts_in_the_search": 10006, "series": ["Si(OH)₂R–OSiH₃, in which what changes is the group R on the centre", "Si(C₂H₅)(OH)₂–OSiH₃ with each etchant"], "structures_ang": {"the separate cluster": ["C 0.124 -1.518 -1.472", "C 1.119 -0.383 -1.182", "Si 0.474 0.916 -0.036", "O -0.852 1.711 -0.622", "O 1.714 1.959 0.257", "O -0.049 0.277 1.375", "Si -1.311 -0.297 2.260", "H -0.164 -2.048 -0.550", "H -0.801 -1.138 -1.935", "H 0.556 -2.263 -2.159", "H 2.049 -0.786 -0.744", "H 1.422 0.115 -2.121", "H -0.787 2.138 -1.489", "H 1.558 2.733 0.820", "H -1.802 0.764 3.173", "H -0.834 -1.451 3.057", "H -2.413 -0.728 1.367"], "the reactants' complex": ["C 2.978 1.554 1.764", "C 2.343 1.665 0.367", "Si 0.848 0.604 0.113", "O -0.286 1.006 1.223", "O 0.243 0.714 -1.418", "O 1.275 -0.977 0.260", "Si 0.980 -2.434 0.954", "F -1.412 2.610 -1.977", "F -3.430 2.066 -1.050", "O -2.788 0.198 0.802", "O -2.648 -2.178 -0.589", "O -0.774 -1.588 -2.485", "H 2.272 1.861 2.553", "H 3.872 2.191 1.853", "H 3.285 0.518 1.984", "H 3.078 1.393 -0.411", "H 2.056 2.711 0.157", "H -1.223 0.679 1.091", "H -0.367 1.472 -1.645", "H 2.155 -2.832 1.767", "H 0.758 -3.445 -0.107", "H -0.219 -2.364 1.825", "H -2.461 2.338 -1.503", "H -2.750 -0.665 0.322", "H -3.094 0.850 0.132", "H -2.338 -2.921 -0.049", "H -1.943 -2.037 -1.271", "H -0.048 -2.228 -2.530", "H -0.365 -0.761 -2.130"], "saddle 1": ["C -3.407 -1.309 -0.275", "C -2.001 -1.692 0.205", "Si -0.621 -0.517 -0.248", "O 0.446 -1.011 -1.443", "O -0.071 0.511 0.959", "O -1.354 0.678 -1.181", "Si -1.904 2.204 -1.015", "F 0.633 -1.911 0.911", "F 3.413 0.622 2.418", "O 2.044 2.288 0.579", "O 3.066 -1.138 0.847", "O 2.854 0.468 -1.414", "H -3.457 -1.236 -1.373", "H -4.155 -2.055 0.042", "H -3.724 -0.334 0.129", "H -1.992 -1.797 1.303", "H -1.726 -2.688 -0.182", "H 0.937 -1.797 -1.154", "H 0.376 0.012 1.661", "H -2.770 2.518 -2.179", "H -0.787 3.183 -0.980", "H -2.705 2.369 0.227", "H 3.254 -0.178 1.748", "H 1.211 1.772 0.668", "H 2.610 1.905 1.278", "H 3.102 -0.655 -0.017", "H 2.115 -1.476 0.906", "H 1.987 0.048 -1.603", "H 2.625 1.219 -0.819"], "intermediate 1": ["C -3.447 -0.914 -0.243", "C -2.152 -1.560 0.259", "Si -0.563 -0.550 0.256", "O 0.544 -0.691 -1.039", "O -0.084 0.286 1.659", "O -1.168 0.936 -0.399", "Si -1.346 1.624 -1.856", "F 0.290 -2.017 0.976", "F 4.244 -0.077 0.127", "O 1.301 2.568 1.112", "O 2.926 -2.013 1.669", "O 2.494 1.190 -0.889", "H -3.373 -0.617 -1.301", "H -4.301 -1.608 -0.161", "H -3.701 -0.009 0.330", "H -2.289 -1.914 1.297", "H -1.940 -2.477 -0.319", "H 1.060 -1.510 -1.002", "H 0.367 -0.282 2.300", "H -2.458 2.610 -1.793", "H -1.672 0.640 -2.925", "H -0.121 2.354 -2.283", "H 3.484 0.493 -0.322", "H 0.773 1.779 1.402", "H 1.892 2.768 1.853", "H 1.983 -1.995 1.399", "H 3.363 -1.335 1.118", "H 1.766 0.529 -1.039", "H 2.129 1.793 -0.185"], "saddle 2": ["C -1.570 1.175 1.295", "C -1.157 1.762 -0.066", "Si -0.724 0.456 -1.323", "O -0.264 0.910 -2.855", "O -0.271 -1.041 -0.787", "O 1.420 1.015 -0.995", "Si 2.560 0.866 -2.184", "F -2.280 -0.027 -1.736", "F 2.197 1.026 1.288", "O 1.730 -1.516 0.957", "O -0.133 -2.528 2.797", "O -2.010 -2.458 0.783", "H -0.746 0.609 1.758", "H -2.424 0.485 1.198", "H -1.866 1.968 2.000", "H -0.328 2.474 0.062", "H -1.998 2.337 -0.491", "H -0.921 0.723 -3.541", "H 0.545 -1.155 -0.228", "H 3.897 0.888 -1.533", "H 2.418 -0.415 -2.917", "H 2.493 1.992 -3.146", "H 1.756 1.056 0.011", "H 1.953 -0.579 1.203", "H 1.151 -1.852 1.678", "H -0.365 -1.867 3.466", "H -0.878 -2.504 2.146", "H -1.447 -1.941 0.154", "H -2.739 -1.860 1.006"], "the products' complex": ["C -3.039 1.761 0.969", "C -2.465 0.336 0.880", "Si -1.419 -0.001 -0.602", "O -0.263 1.152 -0.740", "O -0.803 -1.503 -0.696", "O 1.897 0.294 -2.048", "Si 1.727 -0.827 -3.250", "F -2.370 0.097 -1.921", "F 3.080 -0.310 0.036", "O 1.574 1.341 1.469", "O 0.694 -0.657 3.132", "O 1.297 -2.096 0.796", "H -3.679 1.993 0.102", "H -2.238 2.516 0.999", "H -3.650 1.888 1.876", "H -3.279 -0.411 0.887", "H -1.849 0.114 1.769", "H 0.534 0.914 -1.291", "H -0.002 -1.742 -0.134", "H 2.774 -0.651 -4.289", "H 1.826 -2.206 -2.708", "H 0.397 -0.624 -3.873", "H 2.440 0.042 -1.210", "H 0.844 1.448 0.828", "H 2.214 0.766 0.974", "H 0.958 0.140 2.602", "H -0.259 -0.557 3.276", "H 2.016 -1.480 0.492", "H 1.045 -1.735 1.676"]}, "run_times": ["search by a learned potential (OrbMol-v2) plus a model of solvation (29 atoms): 680 s on 32 vCPUs (Intel Xeon).", "convergence of saddles, with the descents to their ends, by B3LYP-D4 in C-PCM water, in PySCF, 6 runs (29 atoms): 598 to 1,591 s each on 8 vCPUs (AMD EPYC, Intel Xeon).", "relaxation of the lowest candidates by B3LYP-D4 in C-PCM water, in PySCF, 3 runs (29 atoms): 394 to 611 s each on 8 vCPUs (AMD EPYC, Intel Xeon).", "vibrations by B3LYP-D4 in C-PCM water, in PySCF, 5 runs (29 atoms): 436 to 683 s each on 32 vCPUs (AMD EPYC, Intel Xeon).", "def2-TZVPD single points in PySCF, in four functionals in SMD water, and in ωB97M-V also in C-PCM and a vacuum, 11 runs (2 to 29 atoms): 11 to 1,382 s each on 4 vCPUs (AMD EPYC, Intel Xeon).", "search by a learned potential (OrbMol-v2) plus a model of solvation, 3 runs (12 to 17 atoms): 30 to 333 s each on 16 vCPUs (AMD EPYC, Intel Xeon).", "relaxation of the lowest candidates by B3LYP-D4 in C-PCM water, in PySCF, 5 runs (2 to 17 atoms): 12 to 190 s each on 4 vCPUs (AMD EPYC, Intel Xeon).", "vibrations by B3LYP-D4 in C-PCM water, in PySCF (17 atoms): 206 s on 16 vCPUs (AMD EPYC).", "vibrations by B3LYP-D4 in C-PCM water, in PySCF, 4 runs (2 to 13 atoms): 7 to 189 s each on 4 vCPUs (AMD EPYC).", "search by a learned potential (OrbMol-v2) plus a model of solvation, 2 runs (2 to 6 atoms): 11 to 18 s each on 4 vCPUs (AMD EPYC)."]}